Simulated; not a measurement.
{"formula": "PaOSeI", "space_group": "R3m", "property": "effective masses", "method": {"name": "r²SCAN+rVV10 without spin–orbit coupling or phonons, as the bare bands' conductivity masses, averaged over each edge's carriers at 300 K", "program": "The DFT code and BoltzTraP2 26.3.1"}, "notes": ["A carrier's mass is the harmonic mean over directions.", "The distance to the next band is the least at one k-point, among the states within 0.1 eV of the edge.", "In reality an actinide's 5f bands are much changed by spin–orbit coupling and by correlation, which are left out, so the figures for any edge that is made of them are only a rough guide.", "Coordinates of k are in the reciprocal axes of the conventional cell.", "The remaining notes are on the crystal's structure and ground state.", "Few compounds of Pa have been made, so a missing competing phase is likelier than usual.", "The ground state's two gaps alone don't show whether spin–orbit coupling has inverted the bands.", "Where empty 5f levels set the gap, that in r²SCAN+rVV10 can be far narrower than a hybrid functional's, and we haven't tested it against measurement.", "With spin–orbit coupling a gap in r²SCAN+rVV10 is usually too narrow, unless the bands are inverted, so it needn't be nearer the real one than the gap without."], "caution": "Some of these results are doubtful; see the notes after them.", "values": {"electron_mass_mₑ": 7.6, "electron_masses_by_direction_mₑ": {"in the ab plane": 9.2, "along c": 5.7}, "electron_density_of_states_mass_mₑ": 17, "effective_density_of_conduction_states_at_300_K_per_cm3": 1.8e+21, "conduction_bottom_at": "near k = (0, 0.24, 0.33)", "distance_to_the_next_conduction_band_eV": 0.12, "hole_mass_mₑ": 0.75, "hole_masses_by_direction_mₑ": {"in the ab plane": 0.55, "along c": 2.7}, "hole_density_of_states_mass_mₑ": 1.6, "effective_density_of_valence_states_at_300_K_per_cm3": 4.9e+19, "valence_top_at": "Γ", "distance_to_the_next_valence_band_eV": 0.0}, "structure": {"cell": {"a": 3.88, "c": 22.337}, "sites": [["Pa", "3a", 0, 0, 0], ["O", "3a", 0, 0, 0.3254], ["Se", "3a", 0, 0, 0.7478], ["I", "3a", 0, 0, 0.5575]], "relaxed_in": "r²SCAN+rVV10", "starting_structure": "a calculated one from the Alexandria database"}, "ground_state": {"method": "r²SCAN+rVV10", "program": "dft", "energy_above_hull_meV_per_atom": 0, "magnetic_order": "none"}, "notes_on_the_results": {"notes": ["Two bands meet at the valence top, to within 5 meV."], "on_the_method": {"known_error": "We have no test on bands as narrow as its electrons', whose masses depend strongly on the functional, and whose real carriers often hop as small polarons."}}, "run_times": {"this_property": ["r²SCAN+rVV10 single point with band energies, 7 runs (4 atoms, 256 k-points): from 12 s (bands at 244 k-points) to 40 s (bands at 320 k-points) on 4 vCPUs (Intel Xeon), summing to 3.0 min.", "BoltzTraP2, band interpolation and Boltzmann transport (4 atoms, 6 bands, 733 irreducible k-points): 45 s on 4 vCPUs (AMD EPYC).", "Together these used 15 vCPU-minutes."]}}